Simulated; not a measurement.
{"material": "amorphous SiO₂/largely crystalline HfO₂ with an oxide layer of 75% Cs and 25% Ga", "family": "dipole layers between amorphous silica and largely crystalline hafnia", "design": {"dopant": "Ga", "codopant": "Cs", "share": 75}, "added_cations_1e14_per_cm2": {"Cs": 5.44, "Ga": 1.81}, "method": "Learned potentials made this structure. NEP89 quenched the two films, and PET-MAD relaxed them, and then, with every mass set to 25 u, melted the middle of the stack at 5000 K, held it at 3200 K for 4.5 ps, cooled it to 1400 K in 9 ps and then to 100 K, and relaxed it. r²SCAN at 500 eV (PAW, Γ point, dipole correction) then relaxed it for up to 12 steps, towards 0.12 eV/Å. Atoms tagged 0 stayed where the potentials put them, and those tagged 2 moved as one body. The undoped stacks' and crystalline oxides' values were calculated beforehand in the DFT code, with the same PAW files. A threshold shift is the vacuum step of a blank, which is the same stack with a layer of HfO₂, less this stack's.", "check_against_measurements": "This method missed its check: for six elements, differences between mean shifts were 0.32 V off, where 0.25 was allowed and predicting no change gives 0.44. That supports a large change's direction, and not its size. The other quantities are unchecked. No measured shift was compared for Cs. No measured shift was compared for Ga.", "limits": "There is no silicon channel, gate metal or fixed charge, and the layer was put at the interface by hand. The potentials have no explicit long-range electrostatics. PET-MAD's energies favour large dipoles more than r²SCAN's do, so it probably exaggerates differences between layers. The slab's free faces can set its gap. The melt's height is fixed by an assumed volume for each oxide, which the added thickness mostly repeats.", "note": "This is one small glass. Its step scatters from glass to glass by 0.6 to 1.2 V, depending on the layer, so only the mean of many is a prediction. A state's shares are as the DFT code divides it among the atoms, and another division would give other shares.", "zero_of_the_shifts": "The blank only adds HfO₂ to HfO₂, which should shift nothing, yet its vacuum step lies 0.26 ± 0.05 V from that of the stack with no layer, for an unknown cause. So the zero of these shifts is unsure by about that much, and those from the blank were mostly more negative than the measured ones.", "threshold_shift_of_all_cells_V": {"mean": -1.679, "standard_error": 0.126, "cells": 123, "mean_from_the_stack_with_no_layer": -1.419}, "r2SCAN": {"vacuum_step_hafnia_less_silica_eV": 1.971, "slab_gap_eV": 2.211, "highest_filled_state_shares": {"Si": 0.0, "O": 0.93, "Hf": 0.01, "Ga": 0.04, "Cs": 0.02}, "lowest_empty_state_shares": {"Si": 0.26, "O": 0.71, "Hf": 0.0, "Ga": 0.0, "Cs": 0.03}, "threshold_shift_V": -3.812, "largest_force_left_eV_per_angstrom": 0.402, "dopants": {"Cs": {"effective_coordination_number": 5.37, "oxygen_bond_angstrom": 3.004, "share_of_its_oxygens_on_Si": 0.52, "share_of_its_oxygens_on_Hf": 0.45}, "Ga": {"effective_coordination_number": 3.13, "oxygen_bond_angstrom": 1.82, "share_of_its_oxygens_on_Si": 0.14, "share_of_its_oxygens_on_Hf": 0.71}}, "Si_O_Si_bridges": 46, "oxygens_on_one_Si": 2, "O_O_bonds": 1}, "structure_from_the_learned_potentials": {"cell_angstrom": [10.5, 10.5, 30.0], "elements": "Si O O O O Si Si O O O Si O Si O O Si Si O Si Si O O O O O O O Si O O Si O O O O O O O Si O Si Si O O Si O Si O O O O Si O O O O Si O O O Si O O Si O O Si O O Si Si Si O O O O Hf O O Hf Hf O O O O O Hf O O O O O Hf O O O Hf O O O O O O Hf O O Hf Hf Hf O O O O O Hf O O Hf Hf Hf O O Hf O O Hf O O O O Hf Hf O O Hf O Hf O Hf Hf O Hf Hf O O Ga Cs O Cs O Cs Cs Cs O Cs O O Ga", "tags": "11111010010010001101010101001101001111001001101010010010000111100101101111211121121112111212112221221111212212122111111222222121212211222212222211111111111111", "positions_angstrom": [[8.683, 2.68, 12.428], [4.882, 7.726, 12.072], [2.724, 8.5, 10.809], [8.762, 9.5, 12.599], [8.997, 4.16, 13.004], [1.683, 9.349, 5.895], [9.246, 6.719, 9.619], [3.358, 4.165, 8.491], [4.925, 0.256, 5.653], [8.519, 7.853, 10.528], [9.61, 0.079, 6.079], [5.833, 0.377, 8.119], [3.341, 1.934, 11.412], [0.012, 7.313, 8.771], [5.95, 8.423, 5.323], [5.747, 9.278, 8.389], [8.21, 1.623, 9.905], [3.591, 5.146, 12.271], [7.364, 8.308, 6.167], [6.163, 1.185, 12.037], [2.105, 6.207, 7.738], [2.199, 2.978, 11.842], [8.967, 1.576, 5.901], [9.741, 1.479, 12.746], [4.511, 8.769, 7.444], [5.309, 8.788, 9.858], [7.072, 8.589, 7.751], [4.584, 9.181, 5.85], [9.238, 0.445, 10.387], [2.933, 0.418, 11.796], [1.116, 0.447, 8.2], [4.808, 2.091, 12.12], [8.209, 4.13, 6.592], [3.106, 8.949, 5.172], [9.124, 6.807, 12.879], [0.846, 5.174, 12.657], [6.741, 1.206, 10.502], [5.909, 10.189, 12.548], [8.014, 2.541, 6.824], [8.266, 6.064, 8.492], [8.224, 8.016, 12.152], [0.682, 6.831, 7.367], [0.907, 7.991, 6.288], [0.667, 9.791, 12.011], [6.057, 8.552, 12.892], [1.533, 2.036, 8.185], [9.751, 0.062, 11.906], [8.243, 2.182, 8.395], [1.726, 5.09, 10.274], [2.145, 10.183, 7.207], [6.48, 2.259, 6.416], [1.957, 9.88, 11.045], [10.131, 0.107, 7.637], [10.202, 5.732, 6.711], [7.228, 2.099, 12.924], [7.892, 6.78, 5.998], [8.597, 5.654, 6.942], [3.987, 2.076, 7.225], [8.492, 9.428, 5.76], [9.562, 5.525, 10.687], [2.187, 4.661, 11.823], [3.885, 6.503, 9.679], [8.622, 2.908, 10.822], [5.31, 1.259, 6.857], [0.48, 10.253, 5.201], [3.624, 1.985, 9.821], [3.064, 2.584, 8.423], [1.365, 10.434, 9.679], [6.008, 8.431, 14.476], [2.675, 5.5, 9.058], [4.186, 7.827, 10.599], [9.806, 5.434, 12.295], [0.31, 3.958, 17.331], [4.381, 7.284, 16.466], [1.927, 9.281, 23.014], [2.001, 2.875, 19.041], [6.89, 9.485, 19.211], [2.503, 7.872, 18.817], [8.925, 9.281, 23.013], [3.637, 9.398, 19.647], [3.764, 4.087, 19.477], [3.677, 8.955, 24.827], [5.275, 8.202, 19.162], [3.356, 4.412, 17.343], [0.122, 0.244, 21.199], [1.922, 1.308, 22.813], [0.114, 4.135, 19.353], [5.207, 0.187, 19.158], [3.718, 5.391, 21.102], [5.426, 4.029, 23.013], [2.14, 0.135, 19.149], [8.927, 4.033, 23.016], [5.431, 6.816, 20.662], [3.683, 0.153, 21.246], [3.676, 1.262, 24.767], [0.175, 6.514, 24.778], [3.678, 10.394, 23.296], [0.169, 2.668, 20.764], [7.176, 6.513, 24.772], [1.927, 4.032, 23.011], [8.856, 0.117, 19.052], [7.652, 0.8, 18.528], [7.112, 0.109, 21.105], [5.434, 1.542, 20.69], [0.179, 3.703, 24.826], [0.198, 5.376, 21.171], [5.426, 7.808, 24.403], [0.175, 10.396, 23.297], [7.174, 4.115, 19.662], [7.175, 3.703, 24.828], [7.181, 2.685, 21.069], [0.175, 8.956, 24.826], [8.924, 1.309, 22.816], [3.629, 7.934, 21.101], [2.804, 6.444, 17.394], [7.407, 7.904, 20.454], [0.164, 7.846, 20.408], [8.947, 1.468, 20.676], [9.054, 6.77, 20.738], [8.925, 7.809, 24.403], [8.927, 6.56, 22.819], [3.677, 6.512, 24.775], [5.425, 2.557, 24.402], [5.424, 1.308, 22.816], [0.176, 1.262, 24.769], [1.858, 1.421, 20.636], [7.174, 8.954, 24.827], [5.517, 2.972, 19.141], [5.424, 6.556, 22.819], [7.243, 8.728, 17.256], [8.926, 2.557, 24.402], [1.925, 7.81, 24.407], [8.833, 3.009, 19.14], [7.16, 5.432, 21.207], [0.176, 5.148, 23.304], [5.427, 9.279, 23.011], [3.677, 5.146, 23.302], [7.177, 1.262, 24.773], [1.896, 6.839, 20.667], [7.177, 5.145, 23.301], [1.925, 6.56, 22.822], [1.926, 2.558, 24.399], [7.177, 10.396, 23.299], [3.676, 3.704, 24.826], [8.905, 5.525, 19.157], [5.911, 8.104, 16.306], [4.458, 3.741, 14.814], [3.671, 2.623, 20.888], [2.783, 9.78, 15.007], [5.477, 5.446, 19.199], [9.326, 6.052, 16.102], [9.244, 1.781, 16.305], [6.006, 4.674, 10.565], [2.148, 1.877, 15.864], [0.233, 9.129, 17.736], [1.904, 5.457, 19.181], [1.449, 6.93, 16.22], [1.945, 3.093, 17.119]]}, "structure_after_r2SCAN": {"cell_angstrom": [10.5, 10.5, 30.0], "elements": "Si O O O O Si Si O O O Si O Si O O Si Si O Si Si O O O O O O O Si O O Si O O O O O O O Si O Si Si O O Si O Si O O O O Si O O O O Si O O O Si O O Si O O Si O O Si Si Si O O O O Hf O O Hf Hf O O O O O Hf O O O O O Hf O O O Hf O O O O O O Hf O O Hf Hf Hf O O O O O Hf O O Hf Hf Hf O O Hf O O Hf O O O O Hf Hf O O Hf O Hf O Hf Hf O Hf Hf O O Ga Cs O Cs O Cs Cs Cs O Cs O O Ga", "tags": "11111010010010001101010101001101001111001001101010010010000111100101101111211121121112111212112221221111212212122111111222222121212211222212222211111111111111", "positions_angstrom": [[8.678, 2.665, 12.413], [4.879, 7.691, 12.027], [2.718, 8.513, 10.78], [8.696, 9.504, 12.572], [8.945, 4.16, 12.957], [1.683, 9.349, 5.895], [9.232, 6.724, 9.628], [3.358, 4.165, 8.491], [4.925, 0.256, 5.653], [8.455, 7.851, 10.505], [9.61, 0.079, 6.079], [5.833, 0.377, 8.119], [3.32, 1.95, 11.404], [0.012, 7.313, 8.771], [5.95, 8.423, 5.323], [5.747, 9.278, 8.389], [8.166, 1.623, 9.906], [3.548, 5.138, 12.301], [7.364, 8.308, 6.167], [6.121, 1.186, 12.041], [2.105, 6.207, 7.738], [2.155, 2.985, 11.787], [8.967, 1.576, 5.901], [9.742, 1.459, 12.702], [4.511, 8.769, 7.444], [5.295, 8.8, 9.845], [7.072, 8.589, 7.751], [4.584, 9.181, 5.85], [9.191, 0.426, 10.349], [2.875, 0.442, 11.793], [1.116, 0.447, 8.2], [4.776, 2.117, 12.131], [8.209, 4.13, 6.592], [3.106, 8.949, 5.172], [9.011, 6.794, 12.835], [0.808, 5.191, 12.646], [6.699, 1.201, 10.5], [5.813, 10.202, 12.56], [8.014, 2.541, 6.824], [8.266, 6.064, 8.492], [8.138, 8.026, 12.137], [0.682, 6.831, 7.367], [0.907, 7.991, 6.288], [0.601, 9.752, 11.944], [5.961, 8.562, 12.942], [1.533, 2.036, 8.185], [9.698, 0.042, 11.87], [8.243, 2.182, 8.395], [1.721, 5.112, 10.272], [2.145, 10.183, 7.207], [6.48, 2.259, 6.416], [1.932, 9.875, 11.047], [10.131, 0.107, 7.637], [10.202, 5.732, 6.711], [7.221, 2.077, 12.903], [7.892, 6.78, 5.998], [8.597, 5.654, 6.942], [3.987, 2.076, 7.225], [8.492, 9.428, 5.76], [9.568, 5.538, 10.68], [2.146, 4.665, 11.842], [3.888, 6.504, 9.66], [8.603, 2.899, 10.806], [5.31, 1.259, 6.857], [0.48, 10.253, 5.201], [3.617, 1.964, 9.81], [3.064, 2.584, 8.423], [1.366, 10.421, 9.661], [5.872, 8.321, 14.489], [2.675, 5.5, 9.058], [4.173, 7.83, 10.582], [9.77, 5.446, 12.304], [-0.57, 4.982, 16.865], [3.466, 8.354, 15.975], [1.036, 10.325, 22.524], [1.123, 3.918, 18.573], [6.034, 10.557, 18.789], [1.624, 8.901, 18.3], [8.034, 10.325, 22.522], [2.752, 10.44, 19.127], [2.871, 5.13, 19.01], [2.786, 9.999, 24.336], [4.421, 9.221, 18.544], [2.491, 5.456, 16.856], [-0.767, 1.292, 20.681], [1.031, 2.352, 22.322], [-0.766, 5.18, 18.9], [4.324, 1.217, 18.669], [2.842, 6.447, 20.593], [4.535, 5.074, 22.522], [1.261, 1.169, 18.629], [8.036, 5.077, 22.526], [4.559, 7.857, 20.17], [2.785, 1.194, 20.733], [2.784, 2.306, 24.276], [-0.716, 7.558, 24.287], [2.786, 11.438, 22.806], [-0.703, 3.725, 20.298], [6.285, 7.557, 24.282], [1.036, 5.077, 22.521], [7.951, 1.224, 18.552], [6.714, 1.84, 17.994], [6.231, 1.166, 20.614], [4.541, 2.587, 20.21], [-0.712, 4.747, 24.336], [-0.689, 6.429, 20.672], [4.535, 8.853, 23.912], [-0.716, 11.44, 22.807], [6.293, 5.151, 19.19], [6.284, 4.747, 24.338], [6.283, 3.731, 20.579], [-0.716, 10.001, 24.335], [8.033, 2.353, 22.326], [2.779, 8.986, 20.571], [1.876, 7.464, 16.88], [6.485, 8.95, 20.026], [-0.725, 8.882, 19.935], [8.084, 2.529, 20.218], [8.154, 7.82, 20.274], [8.034, 8.853, 23.913], [8.036, 7.604, 22.328], [2.786, 7.557, 24.284], [4.534, 3.602, 23.912], [4.532, 2.352, 22.326], [-0.716, 2.307, 24.279], [0.974, 2.442, 20.148], [6.283, 9.998, 24.337], [4.628, 4.011, 18.628], [4.533, 7.6, 22.329], [6.553, 9.594, 16.977], [8.035, 3.602, 23.912], [1.034, 8.854, 23.916], [7.953, 4.047, 18.661], [6.261, 6.478, 20.712], [-0.715, 6.192, 22.813], [4.536, 10.324, 22.52], [2.786, 6.191, 22.811], [6.286, 2.306, 24.283], [1.014, 7.884, 20.183], [6.286, 6.189, 22.81], [1.034, 7.604, 22.331], [1.035, 3.602, 23.908], [6.286, 11.44, 22.809], [2.785, 4.748, 24.336], [8.014, 6.565, 18.696], [5.117, 8.761, 16.391], [4.193, 3.937, 15.246], [2.797, 3.678, 20.404], [1.974, 10.786, 14.919], [4.624, 6.507, 18.67], [8.353, 7.084, 15.852], [8.485, 2.742, 16.023], [5.993, 4.803, 11.095], [1.426, 2.914, 15.473], [-0.73, 10.082, 17.329], [1.015, 6.501, 18.688], [0.557, 7.986, 15.685], [1.07, 4.171, 16.645]]}, "run_times": ["melt and quench of 2 cells with the learned potential PET-MAD, 64 runs (158 atoms): 3,193 to 6,081 s each on 4 vCPUs (AMD EPYC).", "r²SCAN relaxation, 125 runs (158 atoms): 126 to 1,366 s each on 16 vCPUs (AMD EPYC, Intel Xeon).", "HSE06 single point, 4 runs (158 atoms): 643 to 978 s each on 16 vCPUs (AMD EPYC, Intel Xeon)."]}